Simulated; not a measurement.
{"formula": "C19H13ClF2N2O2", "space_group": "P-1", "property": "orbital make-up of the electronic states", "method": {"name": "r²SCAN+rVV10, with Löwdin's projections of the states", "program": "our DFT code", "known_error": "In our tests on 61 crystals, our DFT code and VASP agreed within 0.05 eV on a centre and 1 point on a share nine times in ten, but another choice of orbitals often changes a share by 10 to 60% of itself, and typically moves a centre by 0.1 eV, or by 0.3 for an early metal's d and 0.7 for a metal's p."}, "notes": ["Our DFT code projects the states on free atoms' orbitals, made orthogonal by Löwdin's method, and our own script averages over energy, so counts and shares are approximate.", "A shell's centre is the mean energy of the middle 80% of its filled states, over all its element's atoms, and its marks are the means around their 10% and 90% points. Its count includes its share of the bonds, so a formally empty shell has one too.", "Energies are from the valence-band top, and states are counted down to −12 eV. A shell may have gaps between its marks, so its centre is a mean and needn't be a level. Weight in a distant band can pull a mark far out, and the centre too.", "The shares of the highest filled and the lowest empty state are means over any states that are degenerate with them. Those within 0.3 eV can differ, since a flatter band nearby can outweigh that state.", "The rest of the states lies in shells that aren't named, such as most elements' outer s, or in no orbital, as between the atoms.", "The remaining notes are on the crystal's structure and ground state.", "In a crystal of molecules, the gap in r²SCAN+rVV10 was typically 35 to 45% narrower than by G₀W₀ in our tests."], "caution": "Some of these results are doubtful; see the notes after them.", "values": {"filled_shells": {"C 2p": {"electrons_per_atom": 2.7, "centre_eV": -5.54, "lower_mark_eV": -10.2, "upper_mark_eV": -1.5}, "H 1s": {"electrons_per_atom": 0.7, "centre_eV": -6.43, "lower_mark_eV": -10.4, "upper_mark_eV": -3.5}, "O 2p": {"electrons_per_atom": 4.4, "centre_eV": -4.15, "lower_mark_eV": -8.1, "upper_mark_eV": -0.9}, "N 2p": {"electrons_per_atom": 3.6, "centre_eV": -5.43, "lower_mark_eV": -10.5, "upper_mark_eV": -1.8}, "Cl 3p": {"electrons_per_atom": 5.0, "centre_eV": -3.78, "lower_mark_eV": -7.3, "upper_mark_eV": -2.1}, "F 2p": {"electrons_per_atom": 5.3, "centre_eV": -6.46, "lower_mark_eV": -9.8, "upper_mark_eV": -3.7}}, "shares_within_0.3_eV_of_the_valence_band_top_percent": {"C 2p": 62, "O 2p": 24, "N 2p": 11, "H 1s": 1, "the rest": 2}, "shares_within_0.3_eV_of_the_conduction_band_bottom_percent": {"C 2p": 68, "N 2p": 23, "Cl 3p": 2, "H 1s": 1, "O 2p": 1, "the rest": 6}, "shares_of_the_highest_filled_state_percent": {"C 2p": 60, "O 2p": 25, "N 2p": 11, "H 1s": 1, "the rest": 2}, "shares_of_the_lowest_empty_state_percent": {"C 2p": 66, "N 2p": 25, "Cl 3p": 2, "H 1s": 1, "O 2p": 1, "the rest": 6}}, "structure": {"cell": {"a": 8.57, "b": 10.387, "c": 10.626, "alpha": 61.78, "beta": 79.26, "gamma": 71.67}, "sites": [["C", "2i", -0.0164, 0.2587, 0.2473], ["C", "2i", 0.0521, 0.3807, 0.1912], ["C", "2i", 0.0348, 0.1489, 0.1976], ["C", "2i", 0.079, 0.7229, 0.247], ["C", "2i", 0.1026, 0.6798, 0.3894], ["C", "2i", 0.1729, 0.3913, 0.0834], ["C", "2i", 0.1557, 0.1663, 0.089], ["C", "2i", 0.1827, 0.3072, 0.538], ["C", "2i", 0.2122, 0.7383, 0.1487], ["C", "2i", 0.2292, 0.2853, 0.0295], ["C", "2i", 0.2593, 0.6537, 0.4306], ["C", "2i", 0.2596, 0.14, 0.592], ["C", "2i", 0.2663, 0.0697, 0.5062], ["C", "2i", 0.3262, 0.0498, 0.7257], ["C", "2i", 0.3354, 0.9159, 0.5559], ["C", "2i", 0.3405, 0.311, 0.8975], ["C", "2i", 0.369, 0.7125, 0.1893], ["C", "2i", 0.3916, 0.67, 0.3323], ["C", "2i", 0.3969, 0.8375, 0.6922], ["H", "2i", 0.0105, 0.467, 0.2285], ["H", "2i", 0.0402, 0.2587, 0.7883], ["H", "2i", -0.0161, 0.0522, 0.2409], ["H", "2i", 0.1103, 0.7514, 0.6674], ["H", "2i", 0.192, 0.348, 0.613], ["H", "2i", 0.1936, 0.7706, 0.0384], ["H", "2i", 0.2178, 0.1363, 0.4004], ["H", "2i", 0.2434, 0.369, 0.4365], ["H", "2i", 0.2773, 0.6146, 0.5426], ["H", "2i", 0.3256, 0.0986, 0.7964], ["H", "2i", 0.3437, 0.858, 0.4919], ["H", "2i", 0.4631, 0.7777, 0.979], ["H", "2i", 0.5124, 0.6471, 0.3665], ["O", "2i", 0.0153, 0.3456, 0.5028], ["O", "2i", 0.278, 0.3665, 0.7817], ["N", "2i", 0.3941, 0.9, 0.776], ["N", "2i", 0.4971, 0.7302, 0.0826], ["Cl", "2i", 0.4849, 0.6443, 0.7582], ["F", "2i", 0.2359, 0.5115, 0.0234], ["F", "2i", 0.2052, 0.0646, 0.0354]], "relaxed_in": "r²SCAN+rVV10", "starting_structure": "a measured one from the Crystallography Open Database"}, "ground_state": {"method": "r²SCAN+rVV10", "program": "our DFT code", "energy_above_hull_meV_per_atom": 313, "magnetic_order": "none"}, "notes_on_the_results": {"notes": ["What a shell has below the lowest energy that is counted, as in the 2s bands of N, O and F, is left out, so its count can be short. That limit may run through a band here, so the marks and centres of C 2p, H 1s and N 2p may depend on it.", "The remaining notes are on the crystal's structure and ground state.", "Its volume ends 6% smaller than in the measured structure from which it began. The calculation leaves out thermal and zero-point expansion."]}, "run_times": {"this_property": ["Our DFT code, r²SCAN+rVV10 single point with density of states (78 atoms, 3×3×3 k-mesh, 294-point k-mesh for the density of states): 4.6 min on 16 vCPUs (Intel Xeon)."]}}